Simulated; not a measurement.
{"formula": "CaYAuIn", "space_group": "P4mm", "property": "electric field gradients and quadrupole couplings", "method": {"name": "r²SCAN", "program": "dft", "known_error": "These runs use's own PAW data, which differ from the ground state's."}, "notes": ["The gradients are for atoms at rest. Vzz is the tensor's principal value of largest size. A coupling is the size of eQVzz/h, for the isotope's tabulated quadrupole moment Q (Stone, IAEA, INDC(NDS)-0833, 2021).", "Spin–orbit coupling is left out, which can move the gradients at and beside Au and In. In our tests it moved some heavy elements' by next to nothing, and Bi's in Bi₂Se₃ by over half."], "caution": "Some of these results are doubtful; see the notes after them.", "structure": {"cell": {"a": 3.61, "c": 7.818}, "sites": [["Ca", "1a", 0, 0, 0], ["Y", "1a", 0, 0, 0.4556], ["Au", "1b", 0.5, 0.5, 0.2475], ["In", "1b", 0.5, 0.5, 0.7233]], "relaxed_in": "r²SCAN", "starting_structure": "a calculated one from the Alexandria database"}, "values": {"sites": {"Ca": {"Vzz_1e21_V_per_m2": -0.36, "asymmetry": 0.0, "isotope": "43Ca", "quadrupole_coupling_size_MHz": 0.356, "highest_NQR_line_MHz": 0.076}, "Y": {"Vzz_1e21_V_per_m2": 1.19, "asymmetry": 0.0}, "Au": {"Vzz_1e21_V_per_m2": 3.85, "asymmetry": 0.0, "Vzz_axis": "along c", "isotope": "197Au", "quadrupole_coupling_size_MHz": 50.9, "highest_NQR_line_MHz": 25.4}, "In": {"Vzz_1e21_V_per_m2": -9.88, "asymmetry": 0.0, "isotope": "115In", "quadrupole_coupling_size_MHz": 184, "highest_NQR_line_MHz": 30.7}}}, "ground_state": {"method": "r²SCAN", "program": "dft", "energy_above_hull_meV_per_atom": 29, "magnetic_order": "none"}, "notes_on_the_results": {"notes": ["At Au, a coarser mesh of k-points changes the gradient by 7%.", "By Löwdin's projections in the DFT code, Au's d orbitals hold 9.62 electrons, and dxy + dx²−y² − (dxz + dyz)/2 − dz² is −0.02, with z along the axis of Vzz. These counts move charge from anions to cations, so they compare only between sites with like neighbours, and to about 0.03 electron. A positive imbalance makes Vzz more positive, but uneven p orbitals, which aren't counted, often outweigh it.", "The gradient at Au is less sure than the known error says. Those of linear gold(I) were 11 to 38% too small, and those of square-planar gold(III) up to 1.9 mm/s off, most of all where the measured one is near zero.", "At Ca, Y and In, a coarser mesh of k-points may change the gradient by up to a quarter, or by 0.04 × 10²¹ V/m² where it is small."]}, "run_times": {"this_property": ["r²SCAN single point with electric field gradients (4 atoms, 9,680 k-points): 85 s on 4 vCPUs (Intel Xeon).", "r²SCAN single point with electric field gradients on a coarser k-mesh as a check (4 atoms, 3,888 k-points): 68 s on 4 vCPUs (Intel Xeon).", "r²SCAN single point (4 atoms, 1,944 k-points): 30 s on 4 vCPUs (AMD EPYC).", "Together these used 12 vCPU-minutes."]}}